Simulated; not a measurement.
{"fragment": "CH3OH", "formula": "CH4O", "face": "δ-Ni₂Si(100)", "about": "Part of a network of reactions for the thermal atomic layer deposition of Ni2Si on itself. The slab was cut from the crystal at rev-vdW-DF2's lattice (a = 5.016, b = 3.715, c = 7.040 Å), and is 6.9 Å thick, with its lowest 44% of atoms held and Ni outermost. In rev-vdW-DF2 it had the lowest surface energy, by only 1 to 3%, of 57 endings of 9 low-index faces that aren't polar, each in its smallest cell, at chemical potentials midway between those of the film's equilibria with its two neighbouring solids. In rev-vdW-DF2's tests of this slab with Cl, CO and an adatom, a finer k-mesh than the energies' moved an energy of adsorption by up to 0.007 eV (0.5%), a wider cell (where the site was the same) by 0.009 eV (0.7%), and more held layers by 0.07 eV (5.0%), where the percentages are of those energies' mean size. The film is taken to be this form of the crystal, though it may grow in another, or be amorphous.", "method": "Plane-wave PAW DFT. rev-vdW-DF2 made the structures and vibrations, from starts that learned potentials proposed, and r²SCAN+rVV10, optB88-vdW and RPBE are single points on those structures. optB88-vdW is close kin to rev-vdW-DF2, so their agreement shows little, and RPBE has no dispersion, so it binds large fragments too weakly. A star marks what is adsorbed. Each fragment is alone in its cell on a clean face, where a film that grows is crowded and rough. Energies are electronic, with no zero-point energy unless they say so. The slab is Ni48Si24, with its lowest 32 atoms held, in a cell of 1.05 nm² by 25 Å, with a dipole correction. Its k-mesh is 2×2 shifted for structures and 3×3 for energies, which are extrapolated from a Gaussian smearing of 0.2 eV. Each energy had a search for lower electronic states. rev-vdW-DF2's also tested for a magnet, and the other methods have spin only where it found one. Free molecules and solids were relaxed in rev-vdW-DF2 too, in cells and meshes of their own, and each method has one cutoff for them and the slab. Atoms count as bonded within 1.22 times the sum of their covalent radii plus 0.1 Å, and hollows of different stacking aren't told apart. Wavenumbers are with the slab held still, so by the reduced mass the stretch of a bond to one of its atoms is too low, by up to about half where that atom is much the lighter.", "search": "The learned potential PET-MAD relaxed 40 starts, which were made by docking it at random sites. It then tried 16 changes to the lowest. Another learned potential relaxed 96 more starts. DFT relaxed 5 of the proposed structures.", "known_errors": ["Against 9 binding energies of H, O and small molecules on Ru, Rh and Ir, derived from measurements, the mean absolute error was 0.33 eV (29% of the mean size) in rev-vdW-DF2, 0.49 (43%) in r²SCAN+rVV10, 0.33 (29%) in optB88-vdW and 0.29 (25%) in RPBE. In rev-vdW-DF2, all of them were too strong. RPBE's error is mostly that of NH₃ and two alkanes, which it binds too weakly or not at all. In rev-vdW-DF2, 7 differences between them of over 0.2 eV (0.61 on average) were 25% off, and 100% had the right sign. So rev-vdW-DF2 missed our pass mark (0.2 eV and 25%, with differences under 50% off and 85% right in sign). Trends between faces are barely tested. No measured case had a halogen, a precursor or a large ligand, or was on Mo or a compound.", "A random 75 early fragments were searched again, about three times as hard and from another seed. In rev-vdW-DF2 that found a state over 0.1 eV lower (3% of a mean formation energy) in 6 of them, by at most 0.8 eV. The larger ones among them had had about 50 to 65 starts on PET-MAD, where later ones have 112."], "adsorption_energy_eV": {"reaction": "CH3OH(g) → CH3OH*", "rev-vdW-DF2": -0.84, "r²SCAN+rVV10": -1.0, "optB88-vdW": -0.86, "RPBE": -0.33, "range": "0.67 eV, 88% of their mean size (0.16 eV without RPBE)", "signs": "agree"}, "formation_energy_eV": {"reaction": "CH4(g) + H2O(g) → CH3OH* + H2(g)", "rev-vdW-DF2": 0.34, "r²SCAN+rVV10": 0.28, "optB88-vdW": 0.29, "RPBE": 0.96, "range": "0.68 eV, 145% of their mean size (0.06 eV without RPBE)", "signs": "agree"}, "desorption": {"about": "Whole, by detailed balance with an ideal gas, assuming that every collision sticks with no barrier, on 15 sites a nm². It may react sooner. The adsorbate's atoms vibrate harmonically on a rigid slab, with imaginary modes and those under 50 cm⁻¹ raised to that, which understates the entropy of what is loosely bound.", "°C": [200, 300, 400], "rev-vdW-DF2_zero_point_change_on_adsorbing_eV": 0.06, "free_energy_of_adsorption_at_10_Pa_eV": {"rev-vdW-DF2": [0.35, 0.58, 0.81], "r²SCAN+rVV10": [0.19, 0.42, 0.65], "optB88-vdW": [0.33, 0.56, 0.79], "RPBE": [0.85, 1.09, 1.31]}, "log10_rate_constant_per_s": {"rev-vdW-DF2": [7.9, 9.2, 10.1], "r²SCAN+rVV10": [6.2, 7.8, 9.0], "optB88-vdW": [7.6, 9.0, 10.0], "RPBE": [13.3, 13.7, 13.9], "range": [7.1, 5.9, 4.9], "range_without_RPBE": [1.7, 1.4, 1.1]}}, "in_rev-vdW-DF2": {"bonded": "O to 1 Ni", "bonds_to_the_slab_Å": {"O5–Ni(s)": [2.04]}, "own_bonds_Å": {"C1–H2": 1.1, "C1–H3": 1.1, "C1–H4": 1.1, "C1–O5": 1.45, "O5–H6": 0.97}, "bader_charge_e": 0.05, "bader_charges_e": {"C1": 0.45, "H2": 0.02, "H3": 0.05, "H4": 0.02, "O5": -1.06, "H6": 0.57}, "work_function_eV": {"clean": 4.95, "with_it": 4.12}, "d_band_centre_of_the_bonded_atoms_when_clean_eV": -1.33, "largest_move_of_a_slab_atom_Å": 0.08, "wavenumbers_cm-1": "51 56 85 174 192 289 499 967 1045 1133 1311 1416 1431 1437 2899 2996 3053 3635", "poses_and_their_eV_above_it_on_the_structures_mesh": [["O to 1 Ni", 0.0], ["O to 1 Ni", 0.02]], "structure_Å": "C1 0.00 0.00 2.72; H2 0.10 0.12 3.81; H3 -0.88 -0.61 2.49; H4 0.89 -0.49 2.30; O5 -0.22 1.29 2.11; H6 0.52 1.88 2.33; Ni(s) -0.37 1.39 0.08"}, "run_times": ["a search for a fragment's poses with the learned potential PET-MAD (78 atoms): 344 s on 16 vCPUs (AMD EPYC).", "relaxations with a learned potential, and not DFT (78 atoms): 61 s on one shared H100.", "rev-vdW-DF2 relaxation of a slab, 6 runs (72 to 78 atoms): 23 to 271 s each on 16 vCPUs (AMD EPYC).", "rev-vdW-DF2 single point on a slab, with a search for lower electronic states, 3 runs (72 to 78 atoms): 17 to 241 s each on 16 vCPUs (AMD EPYC).", "r²SCAN+rVV10 single point on a slab, with a search for lower electronic states, 2 runs (72 to 78 atoms): 100 to 190 s each on 16 vCPUs (AMD EPYC).", "optB88-vdW single point on a slab, with a search for lower electronic states, 2 runs (72 to 78 atoms): 37 to 46 s each on 16 vCPUs (AMD EPYC).", "RPBE single point on a slab, with a search for lower electronic states, 2 runs (72 to 78 atoms): 30 to 34 s each on 16 vCPUs (AMD EPYC).", "rev-vdW-DF2 force constants of an adsorbate by finite differences in the DFT code (78 atoms): 532 s on 16 vCPUs (AMD EPYC)."]}